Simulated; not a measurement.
{"property": "adsorption energy", "adsorbate": "SiMe2(NMe2)2", "adsorbate_name": "bis(dimethylamino)dimethylsilane", "adsorbate_formula": "C6H18N2Si", "surface": "bare Mo(110)", "series": ["Adsorption of SiMe2(NMe2)2 on the close-packed faces of bare metals, changing the metal", "Adsorption of SiMe2(NMe2)2 on the metals, nitrides and oxides that meet in selective deposition, changing the surface"], "definition": "The energy of the slab with one adsorbate, less those of the relaxed clean slab and the free adsorbate, so that a negative one means binding. It has no zero-point, thermal or spin–orbit term.", "method": "Plane-wave PAW DFT, with a dipole correction and Gaussian smearing of 0.2 eV, extrapolated to none. r²SCAN+rVV10 relaxed the slabs at a cutoff of 570 eV with a Γ-centred 3×3 mesh. rev-vdW-DF2 and vdW-DF2 each relaxed the lowest structure and its references again, with no search of its own (so a looser form may be lower in it) and with the slab scaled to its own lattice, at 510 eV (570 for vdW-DF2). The free adsorbate is in a box, at Γ with 0.01 eV of smearing, relaxed from a conformer that the learned potential OrbMol chose. The DFT code's cutoffs are the middle of a smooth edge, and its single points have its search for lower electronic states. The slab's runs have no spin.", "slab": "The slab was cut from the bulk crystal, with 4 atomic layers. The lowest 2 are held at the bulk's places. Its cell has 64 Mo, and one adsorbate on one side, which is 0.89 per nm².", "search": "The learned potential PET-MAD with D3 and another learned potential proposed poses from 240 starts and 48 further moves. DFT took a few steps in 10 trials, and went on to relax 4. The search was for the whole molecule, and didn't look for its reactions, whose products may lie much lower. Starts were put in contact, so a barrier may lie between the gas and a structure here.", "known_errors": "Against 16 measured energies of NH₃ and small organic molecules on Cu, Ag, Au and Pt, r²SCAN+rVV10 failed our check. It missed them by 0.22 eV on average (31% of their mean), always binding too strongly, and changes between like cases by 0.22 eV (42%). The other methods' errors in the energies were 11% in rev-vdW-DF2, 34% in vdW-DF2 and 55% in RPBE (4 cases). None of those adsorbates had Si. Against the RPA on its own structures, on Cu, Ru, Mo and TiN, r²SCAN+rVV10 bound molecules more strongly by 0.42 eV on average (44%, in 38 cases), and atoms and radicals by 0.45 eV (12%, in 17). rev-vdW-DF2 did so by 21% and 13%. In 70 random cases, two searches that were at least as thorough as this one differed by over 0.05 eV in five (by up to 1.2 eV, or about 50%), and in a sixth only one of them found a minimum with the molecule whole. So a lower structure is missed in a few per cent or more. In 25 cases, 1.3 to 2 times the area moved the energy by 0.02 eV on average (1%), and 0.19 at most. On ten metallic faces two more held layers moved CO's and O's energies by 0.06 eV on average (2%), and by 0.13 at most.", "adsorption_energy_eV": {"r²SCAN+rVV10": -1.81, "rev-vdW-DF2": -1.55, "vdW-DF2": -0.8}, "agreement": "The 3 functionals agree on the sign. They span 1.01 eV, or 56% of r²SCAN+rVV10's value.", "lower_product_from_another_start": {"about": "So in r²SCAN+rVV10 the whole adsorbate is at best metastable. The barrier to this wasn't calculated and may be high, and other products may lie lower.", "binding": "It is split into C5H15N2Si (bonded to the surface's Mo) and CH3 (bonded to the surface's Mo). Within the adsorbate 1 Si–C bond opened.", "energy_from_the_same_zero_eV": {"r²SCAN+rVV10": -2.21, "rev-vdW-DF2": -1.91, "vdW-DF2": -0.56}}, "log10_of_the_desorption_rate_per_s": {"about": "Only an estimate, which takes the binding energy for the barrier. Its prefactor of 1e16 per second is assumed, and could be off by two or three powers of ten. Each 0.1 eV of error in the energy is about another, and r²SCAN+rVV10 mostly binds too strongly, so the true rate is probably higher, and may lie outside the range. A reaction may come first.", "150 °C": {"r²SCAN+rVV10": -6, "range_over_the_functionals": [-6, 6]}, "300 °C": {"r²SCAN+rVV10": 0, "range_over_the_functionals": [0, 9]}}, "in_r²SCAN+rVV10": {"geometry": {"about": "A bond here is a distance within 0.4 Å of the sum of two covalent radii, or 0.3 Å with H.", "binding": "2 of its N are each bonded to 1 Mo of the surface.", "bonds_to_the_surface": {"adsorbate N (which had bonds to 2 C and 1 Si) to surface Mo": {"ang": [2.39, 2.42], "bond_index_ICOBI": [0.29, 0.28]}}, "height_of_its_lowest_N_over_the_outermost_Mo_ang": 2.46, "its_most_changed_bonds_free_and_adsorbed_ang": {"Si–N": [[1.724, 1.802], [1.724, 1.801]], "C–N": [[1.445, 1.489], [1.448, 1.487], [1.448, 1.486], [1.445, 1.481]], "Si–C": [[1.871, 1.858], [1.871, 1.879]]}, "largest_move_in_the_slab_but_for_H_ang": {"Mo": 0.16}, "shortest_distance_to_its_periodic_images_ang": 3.86}, "parts_of_the_energy_eV": {"straining_the_slab": 0.2, "straining_the_adsorbate": 0.78, "between_its_periodic_images_without_the_slab": -0.01, "joining_the_two_in_those_shapes": -2.78}, "rVV10's_term_within_the_whole_eV": -0.94, "bader_charges_e": {"net_on_the_adsorbate's_atoms": -0.15, "at_its_closest_bonds_before_and_after": {"adsorbate N (which had bonds to 2 C and 1 Si)": [-1.53, -1.47], "surface Mo": [-0.07, 0.15]}}, "dipole_of_the_free_adsorbate_debye": 0.06, "work_function_clean_and_covered_eV": [4.74, 2.95], "d_band_centre_of_the_clean_site_from_the_fermi_level_eV": {"Mo": -0.22}, "other_relaxed_structures": [{"binding": "2 of its N are each bonded to 1 Mo of the surface.", "closest_bonds": ["adsorbate N (which had bonds to 2 C and 1 Si) to surface Mo, 2.39 Å", "adsorbate N (which had bonds to 2 C and 1 Si) to surface Mo, 2.39 Å"], "energy_from_the_same_zero_eV": -1.78}], "structure": {"about": "In Å, from the slab's nearest atom, with z along the outward normal.", "cell_ang": [[10.891, 0.0, 0.0], [-3.63, 10.268, 0.0], [0.0, 0.0, 28.0]], "adsorbate": ["Si -1.18 0.55 3.13", "C -1.05 2.41 3.13", "H -1.66 2.79 3.96", "H -0.02 2.74 3.31", "H -1.42 2.93 2.24", "C -1.15 0.05 4.94", "H -0.25 0.44 5.42", "H -1.17 -1.03 5.11", "H -2.01 0.48 5.46", "C 1.49 0.40 2.84", "N 0.24 -0.25 2.36", "C 0.36 -1.67 2.74", "H 2.34 -0.13 2.39", "H 1.53 1.44 2.54", "H 1.59 0.31 3.93", "H 1.23 -2.11 2.21", "H -0.53 -2.24 2.47", "H 0.56 -1.79 3.81", "C -3.79 1.00 2.93", "N -2.77 0.02 2.46", "C -3.21 -1.30 3.00", "H -3.60 2.00 2.52", "H -3.81 1.06 4.03", "H -4.78 0.68 2.58", "H -2.52 -2.09 2.71", "H -4.19 -1.53 2.58", "H -3.29 -1.27 4.09"], "nearest_atoms_of_the_slab": ["Mo 0.00 0.00 0.00", "Mo 0.93 -2.60 -0.12", "Mo -2.71 -0.01 0.04", "Mo -0.88 2.57 -0.10", "Mo 2.76 0.00 -0.14", "Mo -3.63 2.57 -0.14", "Mo -5.44 -0.01 -0.14", "Mo -4.55 -2.58 -0.11", "Mo 1.84 2.58 -0.13", "Mo -1.83 -2.60 -0.15", "Mo -1.81 5.13 -0.12", "Mo 3.65 -2.58 -0.11", "Mo -6.35 2.57 -0.12"]}}, "as_the_other_functionals_relaxed_it": {"rev-vdW-DF2": {"lattice_longer_by_percent": 0.1, "bond_from_its_N_to_Mo_ang": 2.39}, "vdW-DF2": {"lattice_longer_by_percent": 2.7, "binding": "Its N is near enough to the surface's Mo for a long or partial bond.", "distance_from_its_N_to_Mo_ang": 2.71}}, "orbital_levels_from_the_vacuum_eV": {"about": "An empty level within 1.2 eV of the vacuum is left out.", "r²SCAN+rVV10": {"free_adsorbate": {"highest_filled": -4.92}}}, "runs_below": "They are those on the slab with its adsorbate, and any that ran out of memory. The references' had like inputs, and are left out with their warnings. The first steps were stopped after six on purpose, which the DFT code can call a failure.", "run_times": ["relaxations with a learned potential, and not DFT (91 atoms): 49 s on one shared H100.", "search for poses with the learned potential PET-MAD-S 1.6.0 and D3 (91 atoms): 746 s on 16 vCPUs (Intel Xeon).", "r²SCAN+rVV10 first steps from several poses in the DFT code, 3 runs (91 atoms): 747 to 1,465 s each on 8 vCPUs (AMD EPYC).", "r²SCAN+rVV10 relaxation, 4 runs (91 atoms): 370 to 993 s each on 8 vCPUs (AMD EPYC).", "run in the DFT code that needed more memory, 4 runs: 280 to 434 s each on 8 vCPUs (AMD EPYC).", "r²SCAN+rVV10 single point (91 atoms): 331 s on 16 vCPUs (AMD EPYC).", "r²SCAN+rVV10 single point, 2 runs (91 atoms): 311 to 333 s each on 8 vCPUs (AMD EPYC).", "rev-vdW-DF2 relaxation, 2 runs (91 atoms): 310 to 1,078 s each on 8 vCPUs (AMD EPYC).", "rev-vdW-DF2 single point, 2 runs (91 atoms): 102 to 148 s each on 8 vCPUs (AMD EPYC, Intel Xeon).", "vdW-DF2 relaxation, 2 runs (91 atoms): 303 to 532 s each on 16 vCPUs (AMD EPYC).", "vdW-DF2 single point, 2 runs (91 atoms): 59 to 70 s each on 16 vCPUs (AMD EPYC)."]}